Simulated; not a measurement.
{"formula": "LaAsOSe2", "space_group": "P4/nmm", "property": "one free layer's structure and bands, and the energy to peel it off the crystal", "method": {"name": "r²SCAN+rVV10, with HSE06 for the gap that is marked so", "program": "dft", "known_error": "In our tests its exfoliation energies lay within the wide scatter of measurements for three crystals and 35% under the one measurement for a fourth, the gaps of 11 monolayers were on average a fifth narrower than tunnelling spectra give on a substrate (which itself narrows them), and the ionisation energies of three dichalcogenides were within 0.15 eV of the usual values on a substrate, so that with the narrow gaps their affinities came out 0.4 to 0.6 eV too large, while wide-gap BN's ionisation energy was 1.5 eV too small. Those tests were all without HSE06."}, "notes": ["The layer's values leave out spin–orbit coupling.", "The layer was relaxed with about 14 Å of vacuum between its images, keeping its symmetry, and wasn't tested for distortions or unstable vibrations. Its cell is converged to about 0.3% by its stress, with any steps made between relaxations in fixed cells.", "The space group and the ground state are the bulk crystal's, as are the sizes of the errors in the later notes, though their warnings about the method hold for the layer too."], "caution": "Some of these results are doubtful; see the notes after them.", "structure": {"free_layer": {"layer_group_in_its_standard_setting": "p4/nmm", "cell": {"a": 3.953, "b": 3.953, "gamma": 90.0}, "columns": ["element", "x", "y", "height_Å"], "atoms": [["La", 0.5, 0.5, -1.284], ["La", 0.0, 0.0, 1.284], ["As", 0.0, 0.0, -5.19], ["As", 0.5, 0.5, 5.19], ["O", 0.0, 0.5, 0.0], ["O", 0.5, 0.0, 0.0], ["Se", 0.5, 0.5, -5.601], ["Se", 0.0, 0.0, -2.857], ["Se", 0.5, 0.5, 2.857], ["Se", 0.0, 0.0, 5.601]], "relaxed_in": "r²SCAN+rVV10"}, "bulk_crystal": {"origin_choice": 2, "cell": {"a": 3.962, "c": 14.083}, "sites": [["La", "2c", 0.25, 0.25, 0.0909], ["As", "2c", 0.25, 0.25, 0.6302], ["O", "2a", 0.75, 0.25, 0], ["Se", "2c", 0.25, 0.25, 0.3956], ["Se", "2c", 0.25, 0.25, 0.797]], "relaxed_in": "r²SCAN+rVV10", "starting_structure": "a calculated one from the Alexandria database"}}, "values": {"exfoliation_energy_meV_per_Å2": 31.3, "exfoliation_energy_meV_per_atom": 49, "layer_band_gap_eV": 0.26, "layer_gap_is_direct": true, "layer_valence_top_at": "X", "layer_conduction_bottom_at": "X", "layer_band_gap_hse06_eV": 0.39, "layer_ionisation_energy_eV": 5.77, "layer_electron_affinity_eV": 5.52, "layer_magnetic_order": "none", "layer_thickness_between_outermost_nuclei_Å": 11.2, "layer_strain_when_freed_percent": -0.2, "layer_spacing_in_the_crystal_Å": 14.08, "shortest_contact_between_layers_Å": 3.3}, "ground_state": {"method": "r²SCAN+rVV10", "program": "dft", "energy_above_hull_meV_per_atom": 62, "magnetic_order": "none"}, "notes_on_the_results": {"notes": ["Where the edges lie is less sure than the gap, since other valleys may come close.", "In HSE06, by the DFT code, at the same positions and without spin–orbit coupling, the layer's gap is 0.39 eV, direct or nearly so. The crystal's gap in HSE06 is 0.51 eV.", "The shortest contact between the crystal's layers is As–Se, which may be partly a chemical bond, unlike those in the van der Waals crystals of our tests.", "The remaining notes are on the crystal's structure and ground state.", "In r²SCAN+rVV10, a gap as narrow as this crystal's is often half the real one, or less."]}, "run_times": {"this_property": ["r²SCAN+rVV10 single point, 9 runs (10 atoms): from 13 s (192 k-points) to 24 s (64 k-points, spin-polarised, cell with vacuum) on 4 vCPUs (AMD EPYC), summing to 2.7 min.", "r²SCAN+rVV10 single point (10 atoms, 192 k-points): 12 s on 16 vCPUs (AMD EPYC).", "r²SCAN+rVV10 relaxation in a fixed cell, 3 runs (10 atoms, 64 k-points, cell with vacuum, 5 steps): 8 to 12 s each on 16 vCPUs (AMD EPYC), summing to 30 s.", "r²SCAN+rVV10 single point with band energies, 2 runs (10 atoms, 64 k-points, cell with vacuum): 11 s (bands at 61 k-points) and 14 s (bands at 62 k-points) on 16 vCPUs (AMD EPYC).", "r²SCAN+rVV10 single point with band energies, 2 runs (10 atoms, 64 k-points, cell with vacuum): 13 s (bands at 3 k-points) and 18 s (bands at 29 k-points) on 4 vCPUs (AMD EPYC).", "HSE06 single point with band energies, 42 runs (10 atoms): from 37 s (50 k-points, bands at 7 k-points) to 60 s (50 k-points, bands at 6 k-points) on 16 vCPUs (AMD EPYC), summing to 32 min.", "Together these used 9.0 vCPU-hours."]}}